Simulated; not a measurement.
{"property": "the formation energy and dipole of a step, from a vicinal face", "crystal": "fcc Pt", "terrace": "(100)", "step": "the step along [011]", "vicinal_face": "(7 -1 1)", "PBEsol_sizes_ang": {"terraces' width": 9.69, "step's period": 2.77, "step's height": 1.96}, "series": ["The step along [011] on Pt(100), by the terraces' width", "The step along [011] between (100) terraces, on the (7 -1 1) faces of fcc crystals, by the crystal"], "method": "Plane-wave PAW DFT in VASP 6.6.1, in r²SCAN+rVV10, PBEsol, RPBE and LDA, with the dataset Pt (made for PBE), a cutoff of 400 eV and 0.3 eV of first-order Methfessel–Paxton smearing, from which the energies are extrapolated to none. In rVV10, b is 11.95. PBEsol relaxed the atoms, keeping their symmetry, until no force passed 0.007 eV/Å, with rough real-space projectors and 33 k-points in the whole zone. Each method's energy is a single point on that structure, stretched to the method's own bulk lattice, on 144 k-points in PBEsol and as dense a mesh in the others. Each slab's energy includes a small correction for the truncation of its Ewald sum. The runs have no spin. There is no spin–orbit, zero-point or thermal term. No reconstruction was tried, though some real faces and edges have one.", "definitions": "A vicinal face is a regular staircase of terraces and steps, each one layer high. The step's energy is the face's energy less that of its terraces, for each period or length of step, so it includes the steps' interaction at this spacing. The terraces' part is read from a straight line through the energies of relaxed flat slabs of 4 to 13 layers, whose single points have 1600 k-points, at as many Pt atoms for the area projected on the terrace. That fit, and the mean that gives the terrace's work function, weight the thicker slabs more. The dipole is the fall in the work function from the flat terrace's, times the face's area for each period of step and the vacuum's permittivity, and is positive with its positive end outward. Each slab was cut from the bulk crystal with a centre of inversion, so that its two faces are alike, and no atom is held. Lengths are in Å, and atoms are listed from the outermost in. Neighbours are those within 3.32 Å as cut. An atom's move and the mean change in its distances to them are from the slab as cut. Its d centre is the mean energy of its filled d states, relative to the Fermi level.", "known_errors": "This method missed our check against 13 measured step energies, some of which are free energies at high temperature. r²SCAN+rVV10's median error was 17% (PBEsol 11%, LDA 14%, RPBE 41%), within our mark of 20%, but only 61% of clearly different pairs came in the right order, where we asked for 80%. Its eight values on Cu, Ag, Pt and Pb were all within 20%, and two on TiN(100) within 31%. On Nb(110) it was five times the measured value, whose surface probably held oxygen. Its dipoles were 28% under the measured one on Cu(111), and 76% under on Pt(111). In PBEsol tests, steps' energies on Cu(111), Cu(100), Ru(0001), Mo(110) and Ir(111) stayed within ±1.5% in slabs 16 to 24 Å thick. Al's were up to 17% higher at 18 Å than at 24 Å with a denser k-mesh and wider smearing, and their dipoles were up to 3.5 times as large, or of the other sign. From 24 to 36 Å, four of Al's then stayed within ±3%, though their dipoles still moved by 10 to 28%. One on Ir(110) varied by ±9% from 18 to 30 Å, one on Pb(100) by ±10% from 18 to 24 Å, and one on Pb(111) by ±13% from 18 to 36 Å. On wide terraces of Cu and Ag, a k-mesh 1.7 times as dense each way moved them by 1 to 3%. Relaxing in each method moved those on Cu, Ru, Mo and TiN(100) by at most 0.5%. None of 13 steps found a lower structure when shaken in a cell twice as long.", "step_energy_meV_per_period": {"r²SCAN+rVV10": 32, "PBEsol": 38, "RPBE": -15, "LDA": 48}, "step_energy_meV_per_ang": {"r²SCAN+rVV10": 11.6, "PBEsol": 13.8, "RPBE": -5.2, "LDA": 17.5}, "agreement": "The methods disagree on its sign.", "changes_in_PBEsol's_energy_per_period_in_numerical_checks": {"a slab about 13 Å thick in place of 18": "+3 meV (8%)", "a k-mesh about 1.25 times as coarse each way": "-1 meV (4%)", "the two flat slabs of the nearest thicknesses in place of the line through all": "-6 meV (16%)"}, "trial_with_spin": "In r²SCAN+rVV10, on the relaxation's k-mesh and begun with 1 μB on each transition-metal atom, the thinner slab kept no moment over 0.05 μB.", "vicinal_face's_surface_energy_J_per_m2": {"r²SCAN+rVV10": 2.378, "PBEsol": 2.22, "RPBE": 1.567, "LDA": 2.392}, "vicinal_face's_work_function_eV": {"r²SCAN+rVV10": 5.73, "PBEsol": 5.72, "RPBE": 5.44, "LDA": 5.97}, "step_dipole_debye_per_period": {"r²SCAN+rVV10": 0.063, "PBEsol": 0.056, "RPBE": 0.047, "LDA": 0.06}, "change_in_PBEsol's_dipole_on_the_thinner_slab": "-0.005 debye (10%)", "in_PBEsol": {"missing_neighbours_per_period_beyond_the_terraces'": 1.0, "estimate_from_the_terrace's_energy_and_square_roots_of_neighbour_counts_meV_per_period": 281, "fall_in_the_step's_energy_by_relaxation_meV_per_period": 198, "slab": {"face": "(7 -1 1)", "atoms": {"Pt": 32}, "thickness_in_the_terrace's_layers": 9.1, "cell_ang": [[2.769, 0.0, 0.0], [1.385, 9.889, 0.0], [0.0, 0.0, 29.0]], "upper_face's_atoms_that_lack_neighbours": ["Pt at 2.77 2.51 22.80; 7 neighbours; moved by +0.00 -0.01 -0.20; bonds -2.3%; d centre -2.64 eV", "Pt at 1.38 9.75 22.30; 8 neighbours; moved by +0.00 +0.06 -0.15; bonds -1.3%; d centre -2.70 eV", "Pt at 1.38 7.09 21.90; 8 neighbours; moved by +0.00 +0.11 -0.01; bonds -1.1%; d centre -2.63 eV", "Pt at 1.38 4.43 21.54; 10 neighbours; moved by +0.00 +0.16 +0.19; bonds +0.6%; d centre -2.86 eV"]}}, "terrace's_surface_energy_J_per_m2": {"r²SCAN+rVV10": 2.407, "PBEsol": 2.242, "RPBE": 1.607, "LDA": 2.411}, "terrace's_work_function_eV": {"r²SCAN+rVV10": 5.82, "PBEsol": 5.8, "RPBE": 5.51, "LDA": 6.05}, "bulk_lattices_ang": {"r²SCAN+rVV10": {"a": 3.935}, "PBEsol": {"a": 3.917}, "RPBE": {"a": 3.991}, "LDA": {"a": 3.902}}, "doubts": ["Some of these results are doubtful; see the notes after them."], "notes_on_the_results": {"doubts": ["A numerical check moves PBEsol's 38 meV by 6 meV, so the values may be off by about as much.", "The energy is negative in RPBE, by which the unreconstructed terrace may be unstable against forming steps."]}, "run_times": ["r²SCAN+rVV10 fit of a bulk lattice, in VASP (1 atoms): 153 s on 16 vCPUs (AMD EPYC).", "PBEsol fit of a bulk lattice, in VASP (1 atoms): 38 s on 16 vCPUs (AMD EPYC).", "RPBE fit of a bulk lattice, in VASP (1 atoms): 43 s on 16 vCPUs (AMD EPYC).", "LDA fit of a bulk lattice, in VASP (1 atoms): 37 s on 16 vCPUs (AMD EPYC).", "PBEsol relaxation of a slab, in VASP (32 atoms): 368 s on 32 vCPUs (Intel Xeon).", "r²SCAN+rVV10 single point of a slab, in VASP (32 atoms): 1,759 s on 32 vCPUs (AMD EPYC).", "PBEsol relaxation of a slab, in VASP, 11 runs (4 to 23 atoms): 46 to 724 s each on 16 vCPUs (AMD EPYC, Intel Xeon).", "r²SCAN+rVV10 single point of a slab, in VASP, 12 runs (4 to 23 atoms): 153 to 1,645 s each on 16 vCPUs (AMD EPYC).", "PBEsol single point of a slab, in VASP, 3 runs (32 atoms): 437 to 773 s each on 32 vCPUs (AMD EPYC).", "PBEsol single point of a slab, in VASP, 21 runs (4 to 23 atoms): 28 to 518 s each on 16 vCPUs (AMD EPYC, Intel Xeon).", "RPBE single point of a slab, in VASP (32 atoms): 644 s on 32 vCPUs (AMD EPYC).", "RPBE single point of a slab, in VASP, 10 runs (4 to 13 atoms): 48 to 697 s each on 16 vCPUs (AMD EPYC, Intel Xeon).", "LDA single point of a slab, in VASP (32 atoms): 431 s on 32 vCPUs (AMD EPYC).", "LDA single point of a slab, in VASP, 18 runs (4 to 13 atoms): 49 to 669 s each on 16 vCPUs (AMD EPYC, Intel Xeon)."]}